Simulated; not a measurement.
{"formula": "KCa4(BO3)3", "space_group": "Ama2", "property": "point defect", "of": {"defect": "Ba on K's site"}, "method": {"name": "HSE06 supercell at one k-point, with the atoms held where r²SCAN left them after a search in PBEsol, and corrected for its size", "program": "VASP 6.6.1, with our DFT code for the band gap and the permittivities, and pydefect 0.10.1 for the correction"}, "notes": ["Charges from +1 to −3 were calculated, in a supercell of 102 atoms whose images lie 10.6 Å apart. There, at one mean-value k-point, away from Γ, VASP relaxed 19 defect structures with PBEsol, and then, with r²SCAN, the best at each charge that the defect held. A relaxation stops, often at its first step in the second functional, once it is predicted to gain under 4 meV more in the first or 8 meV in the second, and that gain is counted. One that runs out of steps may have up to 50 meV left. The size correction (after Kumagai and Oba) uses a static permittivity of 9 to 25 by axis.", "This Ba has its usual valence at a charge of +1, so at −1 and −3 the last electrons may be trapped on the host's atoms beside it. Only the nearest neighbours are listed, so longer bonds may be left out.", "The remaining notes are on the crystal's structure and ground state.", "The gap in r²SCAN is typically 20 to 30% too narrow, by our tests."], "caution": "Some of these results are doubtful; see the notes after them.", "values": {"host_band_gap_eV": 6.49, "stable_charges": [1, -1, -3], "further_charges_may_be_stable": true, "transition_levels": [{"charges": "+1/-1", "above_valence_band_eV": 5.65, "below_conduction_band_eV": 0.83}, {"charges": "-1/-3", "above_valence_band_eV": 6.48, "below_conduction_band_eV": 0.01}]}, "structure": {"cell": {"a": 10.602, "b": 11.477, "c": 6.508}, "sites": [["K", "4b", 0.25, 0.0812, 0.0005], ["Ca", "4a", 0, 0, 0.469], ["Ca", "4b", 0.25, 0.3468, 0.2413], ["Ca", "8c", 0.0288, 0.2866, 0.6102], ["B", "4a", 0, 0, 0.8963], ["B", "4b", 0.25, 0.1211, 0.4438], ["B", "4b", 0.25, 0.3267, 0.8184], ["O", "4a", 0, 0, 0.1063], ["O", "4b", 0.25, 0.0342, 0.586], ["O", "4b", 0.25, 0.3523, 0.6134], ["O", "8c", 0.0264, 0.3983, 0.2909], ["O", "8c", 0.1376, 0.1657, 0.3636], ["O", "8c", 0.1379, 0.3087, 0.924]], "relaxed_in": "r²SCAN", "starting_structure": "a measured one from the Crystallography Open Database"}, "ground_state": {"method": "r²SCAN", "program": "our DFT code", "energy_above_hull_meV_per_atom": 0, "magnetic_order": "none"}, "notes_on_the_results": {"notes": ["VASP then ran HSE06 on five of the defect's structures and on the perfect cell, with the atoms held. Those are the states that were stable in r²SCAN or might become so, and the hybrid hasn't tested any other charge. The valence-band top is the perfect cell's highest level, moved by r²SCAN's step from its k-point to the true top, and the gap of 6.5 eV is HSE06's by our DFT code.", "As the Fermi level rises through the gap, the defect's charge goes from +1 to −1, then −3. (+1/−1) lies 5.65 eV above the valence-band top and 0.83 eV below the conduction-band bottom. It takes more than one electron at once, but there the charge 0 lies 0.06 eV higher, so near that a negative U isn't shown. (−1/−3) lies 6.48 eV above the valence-band top and 0.01 eV below the conduction-band bottom. It takes more than one electron at once, but there the charge −2 lies 0.00 eV higher, so near that a negative U isn't shown.", "Counting from the valence-band top, the study from r²SCAN's energies, in the same gap, has (+1/0) at 5.56 eV; (0/−1) at 5.58 eV; (−1/−2) at 6.33 eV; (−2/−3) at 6.44 eV.", "At a charge of +1, it has 10 O at 2.68 to 3.26 Å, 4 B at 2.92 to 3.07 Å and 1 Ca at 3.27 Å, where K had 10 O at 2.73 to 3.24 Å, 4 B at 2.89 to 3.06 Å and 1 Ca at 3.17 Å. At a charge of −1, it has 10 O at 2.73 to 3.13 Å, 5 B at 2.78 to 3.12 Å and 1 Ca at 3.26 Å, where K had 10 O at 2.73 to 3.24 Å, 4 B at 2.89 to 3.06 Å and 1 Ca at 3.17 Å. At a charge of −3, it has 5 B at 2.69 to 3.21 Å, 10 O at 2.87 to 3.33 Å and 4 Ca at 3.08 to 3.45 Å, where K had 10 O at 2.73 to 3.24 Å, 4 B at 2.89 to 3.06 Å and 4 Ca at 3.17 to 3.43 Å.", "That near the conduction-band bottom, and at so high a charge, (−1/−3) may not lie in the gap at all, given the error of the correction for the cell's size.", "In the study in r²SCAN, the last electron at a charge of −3 is bound hardly more deeply, if at all, than one that traps itself in the perfect crystal, which gains 0.70 eV with its self-interaction avoided. So it may belong or pass to the host, and that charge may not be stable. HSE06 often makes so wide a gap too narrow, by a few tenths of an eV or, in the widest, by over 2 eV, so levels may lie further from one edge or both than is given, and one just inside the true gap may be missed."], "on_the_method": {"known_error": "Twenty donors' levels were 0.13 eV from measured ones on average, but the eight deeper than 0.1 eV were 0.3 off and the worst 1.2."}}, "run_times": {"this_property": ["Our DFT code, r²SCAN single point (34 atoms, 24 k-points): 20 s on 4 vCPUs (AMD EPYC).", "Our DFT code, HSE06 single point with band energies (34 atoms, 18 k-points, bands at 3 k-points): 2.5 min on 16 vCPUs (AMD EPYC).", "Our DFT code, r²SCAN single point with band energies (34 atoms, 75 k-points, bands at 4 k-points): 12 s on 16 vCPUs (AMD EPYC).", "Our DFT code, r²SCAN DFPT Γ-point phonons, permittivity and Born charges with their ground state (34 atoms, 24 k-points, further k-points of its own for the field's response): 1.7 min on 16 vCPUs (AMD EPYC).", "pydefect, finite-size charge corrections, 24 runs: 2 to 4 s each on 4 vCPUs, summing to 61 s.", "Its runs, timed or not, include those on the perfect crystal, and the semilocal search for the defect's structures."]}}